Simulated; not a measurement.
{"series": "Exchange of hydroxide, oxide or water for HF, to give Ge(IV) with 3 × fluoride, at a net charge of q", "what_changes": "the net charge q, by protons", "about": "These values are gathered from the members' own records, and the series may have further members that aren't given here. A pair of members is compared in the methods that have both. The methods disagree on it if two put it in opposite orders, each by more than any stated margin, and it's otherwise too close to tell if one is within that margin. Signs are counted likewise. A percentage is null where the mean size is within the margin. Agreement between methods doesn't show that they're right.", "quantities": [{"quantity": "log₁₀ K of exchange, with 12 outer waters", "methods_and_checks": ["Single points in def2-TZVPD and SMD water, with any CCSD(T) in a local approximation (DLPNO) and near its basis limit, on B3LYP-D4's structures and vibrations of the lowest forms that a learned potential proposed, at 25 °C. Any CCSD(T) has ωB97M-V's outer waters. All methods share their arrangements, which scatter by about 6 kJ/mol a solute, so small differences between members may be chance. We found too few measured constants of this sort to check it. As a rough guide, this is the check of our binding constants. Against 553 binding constants that were measured, or follow from measured constants, ωB97M-V's values with 12 outer waters were 2.5 powers of ten off on average (50% of their mean size), with a mean error of +1.8."], "members": [{"member": "q = 0", "note": "[GeF₂(OH)₂(H₂O)₂] + HF ⇌ [GeF₃(OH)(H₂O)₂] + H₂O.", "ωB97M-V": 5.6, "PBE0-D3(BJ)": 5.8, "r²SCAN-D4": 4.8, "CCSD(T)": 5.3}, {"member": "q = −1", "note": "[GeF₂(OH)₃]⁻ + HF ⇌ [GeF₃(OH)₂]⁻ + H₂O.", "ωB97M-V": 3.0, "PBE0-D3(BJ)": 2.5, "r²SCAN-D4": 2.5, "CCSD(T)": 2.3}, {"member": "q = −2", "note": "[GeF₂(OH)₄]²⁻ + HF ⇌ [GeF₃(OH)₃]²⁻ + H₂O.", "ωB97M-V": 7.0, "PBE0-D3(BJ)": 5.8, "r²SCAN-D4": 5.9, "CCSD(T)": 6.6}], "agreement": {"margin": 0.5, "all methods": {"on_each_member's_sign": {"agree": 3, "disagree": 0}, "on_each_pair's_order": {"agree": 2, "disagree": 0, "too_close_to_tell": 1}}, "PBE0-D3(BJ) against ωB97M-V": {"on_each_member's_sign": {"agree": 3, "disagree": 0}, "on_each_pair's_order": {"agree": 2, "disagree": 0, "too_close_to_tell": 1}, "mean_difference": -0.5, "mean_absolute_difference_as_percent_of_the_mean_size": 12.2, "mean_absolute_difference_in_changes_between_members_as_percent_of_their_mean_size": 35.0}, "r²SCAN-D4 against ωB97M-V": {"on_each_member's_sign": {"agree": 3, "disagree": 0}, "on_each_pair's_order": {"agree": 3, "disagree": 0}, "mean_difference": -0.8, "mean_absolute_difference_as_percent_of_the_mean_size": 15.4, "mean_absolute_difference_in_changes_between_members_as_percent_of_their_mean_size": 15.0}, "CCSD(T) against ωB97M-V": {"on_each_member's_sign": {"agree": 3, "disagree": 0}, "on_each_pair's_order": {"agree": 3, "disagree": 0}, "mean_difference": -0.467, "mean_absolute_difference_as_percent_of_the_mean_size": 9.0, "mean_absolute_difference_in_changes_between_members_as_percent_of_their_mean_size": 10.0}}}, {"quantity": "log₁₀ K of exchange, with no outer waters", "methods_and_checks": ["Single points in def2-TZVPD and SMD water, with any CCSD(T) in a local approximation (DLPNO) and near its basis limit, on B3LYP-D4's structures and vibrations of the lowest forms that a learned potential proposed, at 25 °C. Each species' form was chosen by ωB97M-V, allowing for outer waters, and so needn't be its lowest without them, or in another method. We found too few measured constants of this sort to check it. As a rough guide, this is the check of our binding constants. Against 553 binding constants that were measured, or follow from measured constants, ωB97M-V's values with no outer waters were 9.3 powers of ten off on average (185% of their mean size), with a mean error of +9.3."], "members": [{"member": "q = 0", "note": "[GeF₂(OH)₂(H₂O)₂] + HF ⇌ [GeF₃(OH)(H₂O)₂] + H₂O.", "ωB97M-V": 6.3, "PBE0-D3(BJ)": 6.2, "r²SCAN-D4": 6.9, "LC-ωPBE-D3(BJ)": 6.5, "CCSD(T)": 6.0}, {"member": "q = −1", "note": "[GeF₂(OH)₃]⁻ + HF ⇌ [GeF₃(OH)₂]⁻ + H₂O.", "ωB97M-V": 5.6, "PBE0-D3(BJ)": 5.5, "r²SCAN-D4": 6.0, "LC-ωPBE-D3(BJ)": 5.7, "CCSD(T)": 4.9}, {"member": "q = −2", "note": "[GeF₂(OH)₄]²⁻ + HF ⇌ [GeF₃(OH)₃]²⁻ + H₂O.", "ωB97M-V": 10.6, "PBE0-D3(BJ)": 10.4, "r²SCAN-D4": 10.9, "LC-ωPBE-D3(BJ)": 10.9, "CCSD(T)": 10.2}], "agreement": {"margin": 0.5, "all methods": {"on_each_member's_sign": {"agree": 3, "disagree": 0}, "on_each_pair's_order": {"agree": 3, "disagree": 0}}, "PBE0-D3(BJ) against ωB97M-V": {"on_each_member's_sign": {"agree": 3, "disagree": 0}, "on_each_pair's_order": {"agree": 3, "disagree": 0}, "mean_difference": -0.133, "mean_absolute_difference_as_percent_of_the_mean_size": 1.8, "mean_absolute_difference_in_changes_between_members_as_percent_of_their_mean_size": 2.0}, "r²SCAN-D4 against ωB97M-V": {"on_each_member's_sign": {"agree": 3, "disagree": 0}, "on_each_pair's_order": {"agree": 3, "disagree": 0}, "mean_difference": 0.433, "mean_absolute_difference_as_percent_of_the_mean_size": 5.8, "mean_absolute_difference_in_changes_between_members_as_percent_of_their_mean_size": 6.0}, "LC-ωPBE-D3(BJ) against ωB97M-V": {"on_each_member's_sign": {"agree": 3, "disagree": 0}, "on_each_pair's_order": {"agree": 3, "disagree": 0}, "mean_difference": 0.2, "mean_absolute_difference_as_percent_of_the_mean_size": 2.7, "mean_absolute_difference_in_changes_between_members_as_percent_of_their_mean_size": 4.0}, "CCSD(T) against ωB97M-V": {"on_each_member's_sign": {"agree": 3, "disagree": 0}, "on_each_pair's_order": {"agree": 3, "disagree": 0}, "mean_difference": -0.467, "mean_absolute_difference_as_percent_of_the_mean_size": 6.2, "mean_absolute_difference_in_changes_between_members_as_percent_of_their_mean_size": 8.0}}}, {"quantity": "the product's shortest bond from the centre to that ligand, in Å", "methods_and_checks": ["B3LYP-D4 in C-PCM water, with no outer waters. Each species' form was chosen by ωB97M-V, allowing for outer waters, and so needn't be its lowest without them, or in another method."], "members": [{"member": "q = 0", "note": "In [GeF₃(OH)(H₂O)₂].", "B3LYP-D4": 1.79}, {"member": "q = −1", "note": "In [GeF₃(OH)₂]⁻.", "B3LYP-D4": 1.787}, {"member": "q = −2", "note": "In [GeF₃(OH)₃]²⁻.", "B3LYP-D4": 1.874}]}]}